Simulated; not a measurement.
{"formula": "BaGe2", "space_group": "Pnma", "property": "point defect", "of": {"defect": "N on Ge's site", "site": ["Ge", "4c", 0.1955, 0.25, 0.4608]}, "method": {"name": "DD-RSH-CAM supercell at one k-point, with the atoms held where r²SCAN left them after a search in PBEsol, and corrected for its size", "program": "VASP 6.6.1, with our DFT code for the band gap and the permittivities, and pydefect 0.10.1 for the correction", "known_error": "Seventeen donors' levels were 0.19 eV from measured ones on average, but the six deeper than 0.1 eV were 0.4 off and the worst 1.7."}, "notes": ["Only the nearest neighbours are listed, so longer bonds may be left out."], "caution": "Some of these results are doubtful; see the notes after them.", "structure": {"cell": {"a": 9.181, "b": 6.844, "c": 11.704}, "sites": [["Ba", "4c", 0.0137, 0.25, 0.1918], ["Ba", "4c", 0.3457, 0.25, 0.9057], ["Ge", "4c", 0.1955, 0.25, 0.4608], ["Ge", "4c", 0.422, 0.25, 0.5908], ["Ge", "8d", 0.1933, 0.0647, 0.6482]], "relaxed_in": "r²SCAN", "starting_structure": "a calculated one from the Materials Project"}, "values": {"host_band_gap_eV": 0.97, "stable_charges": [1, -1], "further_charges_may_be_stable": true, "transition_levels": [{"charges": "+1/-1", "above_valence_band_eV": 0.88, "below_conduction_band_eV": 0.1}]}, "ground_state": {"method": "r²SCAN", "program": "our DFT code", "energy_above_hull_meV_per_atom": 0, "magnetic_order": "none"}, "notes_on_the_results": {"notes": ["Charges from +1 to −1 were calculated, in a supercell of 48 atoms whose images lie 11.5 Å apart. There, at one mean-value k-point, away from Γ, VASP relaxed 14 defect structures with PBEsol, and then, with r²SCAN, the best at each charge that the defect held. A relaxation stops, often at its first step in the second functional, once it is predicted to gain under 4 meV more in the first or 8 meV in the second, and that gain is counted. One that runs out of steps may have up to 50 meV left. The size correction (after Kumagai and Oba) uses a static permittivity of 18.2 to 19.6 by axis. Of three sites it is on the one that is lowest at a charge of +1, by 0.03 and 0.28 eV in PBEsol. Its other charges were started only there, and on another site its levels may differ.", "VASP then ran DD-RSH-CAM on three of the defect's structures and on the perfect cell, with the atoms held. Those are the states that were stable in r²SCAN or might become so, and the hybrid hasn't tested any other charge. The valence-band top is the perfect cell's highest level, moved by r²SCAN's step from its k-point to the true top, and the gap of 1.0 eV is DD-RSH-CAM's by our DFT code. DD-RSH-CAM's share of exact exchange falls from 100% at short range to 9% at long range, which is the inverse of the crystal's electronic permittivity, and is half way between at 0.4 Å.", "As the Fermi level rises through the gap, the defect's charge goes from +1 to −1. (+1/−1) lies 0.88 eV above the valence-band top and 0.10 eV below the conduction-band bottom. It takes more than one electron at once, but there the charge 0 lies 0.08 eV higher by a hydrogen-like estimate, so near that a negative U isn't shown.", "Counting from the valence-band top, the study from r²SCAN's energies, in HSE06's gap of 1.0 eV, has (+1/−1) at 0.76 eV. That puts (+1/−1) 0.23 eV below HSE06's conduction-band bottom.", "At a charge of +1, it has 3 Ge at 2.01 to 2.07 Å, where Ge had 3 Ge at 2.53 to 2.58 Å, and lies 1.9 Å off the site, and one Ge atom has moved 2.4 Å towards the defect's site. At a charge of −1, it has 1 Ge at 1.89 Å, where Ge had 3 Ge at 2.53 to 2.58 Å (of which 2 Ge are now 3.57 to 3.76 Å away), and lies 1.0 Å off the site, and one Ge atom has moved 1.0 Å towards the defect's site.", "The level (+1/−1) lies so near the conduction-band bottom that the charge −1 may not be stable.", "The remaining notes are on the crystal's structure and ground state.", "At its size, the gap in r²SCAN is typically 20 to 40% too narrow, by our tests, and can be under half the real one."]}, "run_times": {"this_property": ["Our DFT code, r²SCAN DFPT permittivity and Born charges with their ground state (24 atoms, 36 k-points, further k-points of its own for the field's response): 3.8 min on 16 vCPUs (AMD EPYC).", "Our DFT code, RPA@r²SCAN dielectric matrix at one q-point with its ground state (24 atoms, 2 k-points, 3,068 empty bands, 100 eV screening cutoff): 5.3 min on 16 vCPUs (AMD EPYC).", "Our DFT code, DD-RSH-CAM single point (24 atoms, 18 k-points): 3.2 min on 32 vCPUs (Intel Xeon).", "Our DFT code, DD-RSH-CAM's screened stand-in single point with band energies (24 atoms, 18 k-points, bands at 3 k-points): 6.4 min on 32 vCPUs (AMD EPYC).", "Our DFT code, r²SCAN single point (24 atoms, 18 k-points): 90 s on 4 vCPUs (AMD EPYC 7R43).", "Our DFT code, HSE06 single point with band energies (24 atoms, 18 k-points, bands at 3 k-points): 4.5 min on 32 vCPUs (AMD EPYC).", "Our DFT code, r²SCAN single point with band energies (24 atoms, 32 k-points, bands at 4 k-points): 45 s on 4 vCPUs (Intel Xeon 6975P-C).", "Our DFT code, r²SCAN DFPT Γ-point phonons, permittivity and Born charges with their ground state (24 atoms, 36 k-points, further k-points of its own for the field's response): 10 min on 16 vCPUs (AMD EPYC).", "pydefect, finite-size charge corrections, 14 runs: 2 to 3 s each on 4 vCPUs (AMD EPYC), summing to 30 s.", "Its runs, timed or not, include those on the perfect crystal, and the semilocal search for the defect's structures."]}}